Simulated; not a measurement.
{"material": "amorphous Ge₂₅Se₆₀Te₁₅", "nominal_atomic_percent": {"Ge": 25.0, "Se": 60.0, "Te": 15.0}, "how_its_cells_were_made": "A learned potential (a NEP) cooled 6 melts of about 100 atoms (starting temperature 1200 K) at 0.7 K/ps, under 0.3 GPa, and another, PET-MAD, annealed them. VASP, in r²SCAN+rVV10 without spin, then relaxed each glass's atoms and volume at 0 K. The melts were cooled under a load, which was chosen to bring six trial glasses near their measured densities. So fast a quench leaves more disorder than a real glass has, and the composition may really crystallise or unmix.", "cell": "Number 3 of 6. One cell's values scatter about the glass's.", "atoms_in_the_cell": {"Ge": 25, "Se": 60, "Te": 15}, "structure": {"method": "A learned potential's quench, last relaxed in r²SCAN+rVV10 by our DFT code.", "cubic_cell_side_angstrom": 14.934, "positions_angstrom": {"Ge": [[8.94, 3.11, 7.33], [3.07, 14.34, 1.1], [0.86, 12.39, 3.36], [2.51, 14.12, 9.59], [0.86, 4.59, 2.17], [13.97, 10.9, 13.39], [6.51, 1.28, 5.24], [5.47, 12.94, 14.84], [10.09, 1.36, 4.7], [7.53, 9.92, 9.2], [5.88, 9.13, 7.62], [1.98, 4.54, 6.94], [3.88, 2.44, 2.93], [5.38, 8.16, 4.19], [5.54, 6.77, 0.83], [4.73, 12.05, 9.2], [12.23, 9.25, 12.76], [0.47, 8.1, 12.18], [10.45, 10.32, 1.07], [14.92, 0.95, 9.39], [3.12, 10.27, 3.82], [13.75, 10.57, 10.02], [14.42, 5.61, 5.31], [8.41, 12.57, 14.06], [2.8, 6.27, 14.32]], "Se": [[5.04, 11.26, 6.97], [8.65, 4.65, 5.51], [4.84, 14.43, 9.34], [6.66, 10.96, 14.39], [10.74, 1.62, 6.96], [7.04, 8.07, 5.88], [2.48, 11.78, 9.91], [6.81, 2.07, 7.5], [0.4, 8.79, 9.91], [11.59, 9.72, 10.51], [3.28, 13.24, 13.93], [0.35, 3.37, 5.56], [3.58, 8.14, 0.64], [2.95, 1.33, 4.82], [7.64, 7.6, 0.08], [13.78, 11.6, 7.89], [8.93, 11.5, 8.15], [14.44, 2.68, 2.47], [4.78, 4.96, 14.39], [8.62, 8.13, 10.29], [4.92, 13.35, 2.19], [4.66, 14.76, 5.37], [0.78, 5.16, 14.8], [12.77, 10.1, 1.56], [7.96, 3.4, 11.18], [8.27, 14.79, 4.52], [7.06, 14.52, 14.05], [1.41, 10.42, 2.18], [9.8, 12.62, 1.07], [10.1, 9.27, 13.86], [1.34, 0.02, 7.67], [14.19, 12.35, 11.54], [1.08, 9.75, 13.73], [3.14, 8.19, 4.98], [9.8, 12.22, 12.14], [2.47, 12.18, 5.1], [13.3, 7.12, 12.82], [6.21, 11.12, 10.78], [13.57, 12.37, 4.25], [3.47, 1.71, 0.7], [0.96, 14.4, 2.12], [12.31, 0.41, 14.88], [12.91, 14.71, 9.07], [14.62, 3.29, 9.44], [3.06, 4.66, 3.01], [9.16, 1.92, 12.69], [9.15, 9.23, 2.77], [1.37, 0.39, 11.26], [2.34, 6.64, 12.02], [4.18, 4.89, 6.07], [6.2, 2.71, 3.37], [0.74, 6.57, 7.08], [10.0, 3.59, 3.87], [6.11, 6.22, 3.08], [9.51, 11.08, 4.25], [13.44, 12.06, 0.45], [5.36, 10.21, 2.99], [14.84, 6.52, 3.15], [11.8, 0.54, 3.29], [4.21, 7.76, 8.68]], "Te": [[13.46, 14.74, 5.1], [11.73, 4.52, 14.71], [13.72, 2.33, 14.86], [9.5, 4.48, 9.48], [2.2, 3.81, 9.41], [8.06, 5.8, 13.25], [9.57, 3.0, 0.09], [14.83, 9.67, 6.62], [5.21, 5.43, 8.35], [11.95, 6.31, 5.82], [10.45, 10.24, 6.48], [11.45, 0.95, 10.89], [12.86, 8.74, 4.93], [9.37, 14.18, 10.58], [6.52, 7.0, 11.3]]}}, "density": {"method": "The volume that VASP's r²SCAN+rVV10 gave after the learned potential's quench.", "known_error": "It was about 4% under the measured density in 32 chalcogenide glasses and films.", "g_per_cm3": 4.22}, "thermal_conductivity": {"method": "Calculated by the harmonic theory of Allen and Feldman, in r²SCAN+rVV10 without spin, by our plane-wave PAW DFT code. That relaxed the cell's atoms again at its volume, to 0.003 eV/Å, and found its force constants by perturbation theory, at 300 eV and Γ. They were interpolated to 4×4×4 wavevectors, with the long-ranged forces of the Born charges. A mode's diffusivity sums its couplings to the others by the heat flux, and we gave that sum's delta function a Gaussian's standard deviation of 0.36 meV, which is four spacings of the lower half of the modes. The modes have Bose–Einstein statistics, and the structure is frozen at every temperature. Anharmonicity, the long free paths of sound waves, any electrons' heat and a film's interfaces are left out.", "known_error": "It usually reads low, and it failed its check on changes. For about 35 chalcogenide glasses and films at room temperature, it gave a median of about 0.75 of the measured value, and 0.6 to 1.15 for eight in ten. Most bulk selenides read about 0.7, as did Ge₂Sb₂Te₅, the best-measured film, while one laboratory's films and two Te-rich glasses mostly read high. It followed the changes among bulk Ge–Ga–Se glasses, but among like tellurides it did worse than assuming none. Other temperatures are unchecked, and many such glasses soften or crystallise below 600 K.", "cautions": ["Some of these results are doubtful; see the notes after them."], "at_300_k_w_per_m_k": 0.114, "along_x_y_and_z_at_300_k_w_per_m_k": [0.124, 0.11, 0.109], "by_temperature_w_per_m_k": {"100 K": 0.104, "150 K": 0.11, "200 K": 0.112, "250 K": 0.114, "300 K": 0.114, "400 K": 0.115, "500 K": 0.116, "600 K": 0.116}, "notes_on_the_results": {"cautions": ["In this cell, some interpolated modes away from Γ are imaginary, and are left out."]}}, "dielectric_response": {"method": "Perturbation theory in r²SCAN+rVV10 by our DFT code, on one shifted k-point, with the ions' part from the harmonic modes at Γ. One soft mode can dominate that part in a cell.", "known_error": "These weren't checked against measurements, and defect levels in a quenched cell's gap can inflate them. In 99 chalcogenide cells the electronic constant was a median 6% above that of a method in VASP, and the static one 9%.", "electronic_dielectric_constant": 6.52, "static_dielectric_constant": 8.83, "mean_born_charges_e": {"Ge": 2.3, "Se": -1.07, "Te": 0.45}}, "run_times": ["r²SCAN+rVV10 relaxation, perturbation theory with a field and Allen–Feldman sums in our DFT code (100 atoms): 3,055 s on 16 vCPUs (AMD EPYC)."]}